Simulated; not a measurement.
{"formula": "CaHAt", "space_group": "P4/nmm", "property": "refractive index and optical absorption", "method": {"name": "r²SCAN with spin–orbit coupling, by independent particles, with the shift that would give HSE06's gap without the coupling, and without excitons, local fields or phonons", "program": "dft", "known_error": "In our tests it missed 15 measured gaps of compounds of Tl, Pb or Bi by 0.4 eV on average, mostly too low, and eight refractive indices were 4% too high."}, "notes": ["Each transition is smeared by 0.1 eV, which limits how well an onset is placed.", "Local fields would lower the index and the absorption most for light polarised perpendicular to its layers. In our tests on four layered semiconductors, that index less the one within the layers was 0.2 to 0.6 too high, so a large birefringence may be half the real one, and a small one many times too small or of the wrong sign.", "The onsets rest on HSE06's gap, which is too narrow in such halides, and leave out excitons, which lower a real edge and so take back part of that error. In our tests on five, that gap lay from 1.5 eV under the measured edge of absorption to 0.3 above it.", "The remaining notes are on the crystal's structure and ground state.", "Nearly all the compounds of At from which the hull is built are copies of like elements' compounds, so a missing competing phase is likelier than usual.", "Spin–orbit coupling, left out unless a result names it, is strong in At. In our r²SCAN tests it raised four astatides' formation energies by 0.2 eV per At atom, lowered KAtF₄'s by as much, and narrowed the astatides' gaps by up to 0.9 eV.", "The gap in r²SCAN+rVV10 is typically 20 to 30% too narrow, by our tests.", "With spin–orbit coupling a gap in r²SCAN+rVV10 is usually too narrow, so it needn't be nearer the real one than the gap without."], "structure": {"origin_choice": 2, "cell": {"a": 4.073, "c": 9.009}, "sites": [["Ca", "2c", 0.25, 0.25, 0.1299], ["H", "2a", 0.75, 0.25, 0], ["At", "2c", 0.25, 0.25, 0.6829]], "relaxed_in": "r²SCAN+rVV10", "starting_structure": "a guess, made by putting other elements into another crystal's structure, with its cell estimated from like compounds, by learned potentials and a fit to DFT's volumes"}, "values": {"refractive_index_at_long_wavelengths": 2.24, "electronic_permittivity": 5.03, "refractive_index_at_589_nm": 2.38, "birefringence_at_long_wavelengths": 0.012, "birefringence_at_589_nm": 0.006, "abbe_number": 12, "onset_of_direct_absorption_at_1_per_μm_eV": 3.33, "onset_above_band_gap_eV": 0.46, "onset_of_direct_absorption_at_10_per_μm_eV": 3.67, "direct_absorption_at_589_nm_per_μm": 0, "efficiency_of_an_ideal_solar_cell_0.5_μm_thick_by_direct_absorption_percent": 1.8}, "ground_state": {"method": "r²SCAN+rVV10", "program": "dft", "energy_above_hull_meV_per_atom": 0, "magnetic_order": "none"}, "notes_on_the_results": {"notes": ["Every transition is moved up by 0.27 eV, which without the coupling would make the least direct gap 4.01 eV, as in HSE06. The coupling narrows r²SCAN's least direct gap by 0.72 eV, to 3.02 eV, which the shift makes 3.29 eV. It narrows r²SCAN's band gap by 0.73 eV, and the same change turns the 3.60 eV in HSE06 into 2.87 eV.", "Some polarisation reaches 1 per μm at 3.29 eV, and at 3.38 eV all of them do, a spread of 0.08 eV. By axis, it is first reached at 3.38 eV across c and 3.29 eV along c.", "Up to 10 eV, the mean ε₂, smoothed by 0.1 eV, has peaks of 7.6 at 4.8 eV and 6.7 at 6.4 eV.", "Sunlight (AM1.5G) offers 2.6 mA/cm² above the band gap of 2.87 eV, of which a film 500 nm thick on a mirror, with no reflection at its front, absorbs 0.8 by direct transitions. With only the radiative loss of a perfect absorber with that gap, a film's efficiency would be 1.8%. With so indirect a gap a real film also absorbs with a phonon's help, as silicon does, and could be far more efficient.", "Without the coupling, by the same functional and shift, absorption would reach 1 per μm at 4.06 eV, which is 0.46 eV above its band gap of 3.60 eV; the spread between polarisations would be 0.20 eV; the index at 589 nm would be 2.30; the Abbe number would be 15.6; a film's efficiency would be 0.0%."]}, "run_times": {"this_property": ["r²SCAN single point, 2 runs (6 atoms): 9 s (64 k-points) and 14 s (256 k-points) on 4 vCPUs (Intel Xeon).", "r²SCAN single point with band energies, 3 runs (6 atoms, 64 k-points): from 7 s (bands at 7 k-points) to 17 s (bands at 63 k-points) on 4 vCPUs (Intel Xeon), summing to 36 s.", "HSE06 single point with band energies (6 atoms, 36 k-points, bands at 5 k-points): 14 s on 16 vCPUs (Intel Xeon).", "r²SCAN+SOC single point with band energies (6 atoms, 64 k-points, with a search for the band edges over many further k-points): 53 s on 16 vCPUs (Intel Xeon).", "r²SCAN+SOC single point with independent-particle optics (6 atoms, 128 k-points, 16,000-point k-mesh for the optics, 76 empty bands): 21 min on 32 vCPUs (Intel Xeon).", "r²SCAN single point with independent-particle optics (6 atoms, 128 k-points, 16,000-point k-mesh for the optics, 38 empty bands): 3.2 min on 16 vCPUs (Intel Xeon).", "r²SCAN single point with independent-particle optics (6 atoms, 100 k-points, 38 empty bands, k·p interpolation between the k-points): 1.9 min on 4 vCPUs (Intel Xeon).", "Together these used 13 vCPU-hours."]}}